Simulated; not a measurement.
{"material": "amorphous In₈₁Sn₁₁Zn₈ oxide", "nominal_atomic_percent": {"In": 32.21, "O": 60.24, "Sn": 4.37, "Zn": 3.18}, "how_its_cells_were_made": "The learned potential PET-MAD-S 1.6 cooled 6 melts of about 99 atoms (starting temperature 3200 to 3400 K) at 70 to 640 K/ps, with its pressure corrected to DFT's, to 45% of their starting temperature, and then to 300 K in a few ps. VASP, in r²SCAN+rVV10 without spin, then relaxed each glass's atoms and volume at 0 K. Springs kept the hot anions from pairing. So fast a quench leaves more disorder than a real glass has, and the composition may really crystallise or unmix.", "cells": 6, "density": {"method": "The volume that VASP's r²SCAN+rVV10 gave after the learned potential's quench.", "known_error": "It was 4% from the measured density (root mean square) in 45 oxide glasses and dense films.", "g_per_cm3": 6.78}, "thermal_conductivity": {"method": "Calculated by the harmonic theory of Allen and Feldman, in r²SCAN+rVV10 without spin, by our plane-wave PAW DFT code. That relaxed each cell's atoms again at its volume, to 0.003 eV/Å, and found its force constants by perturbation theory, at 500 eV and Γ. They were interpolated to 4×4×4 wavevectors, with the long-ranged forces of the Born charges. A mode's diffusivity sums its couplings to the others by the heat flux, and we gave that sum's delta function a Gaussian's standard deviation of 0.99 to 1 meV, which is four spacings of the lower half of the modes. The modes have Bose–Einstein statistics, and the structure is frozen at every temperature. Anharmonicity, the long free paths of sound waves, any electrons' heat and a film's interfaces are left out.", "known_error": "It usually reads low, and it failed its check on films. For about 55 bulk oxide glasses at room temperature, it gave a median 0.8 of the measured value, and 0.65 to 1.1 for eight in ten. About a quarter of those were measured as diffusivities, which we multiplied by our own heat capacities. For 19 oxide and nitride films the median was 0.8 too, but that range was 0.5 to 1.6, and it predicted the changes between one laboratory's films no better than assuming none. In–Zn and In–Ga–Zn oxides read 0.45 to 0.75, and no oxide of Hf or Zr could be checked. Other temperatures are nearly unchecked, and the cold values can be much lower still, as Si₃N₄'s was at 100 K.", "numerical_tests": "In tests on three to fourteen oxide cells each, other k-points, a higher cutoff or HSE06 moved the value at 300 K by under 2%. Twice the atoms moved Al₂O₃'s by 2%, and SiO₂'s by −1 ± 8%. VASP's force constants, with our own sum, agreed within 3% in two cells.", "cautions": ["Some of these results are doubtful; see the notes after them."], "at_300_k_w_per_m_k": 0.788, "its_standard_error_over_the_cells": 0.01, "by_cell_at_300_k_w_per_m_k": {"1": 0.82, "2": 0.814, "3": 0.736, "4": 0.783, "5": 0.792, "6": 0.783}, "thermal_diffusivity_at_300_k_mm2_per_s": 0.316, "by_temperature_w_per_m_k": {"100 K": 0.448, "150 K": 0.586, "200 K": 0.68, "250 K": 0.744, "300 K": 0.788, "400 K": 0.841, "500 K": 0.869, "600 K": 0.885}, "notes_on_the_results": {"cautions": ["In cell 6, some interpolated modes away from Γ are imaginary, and are left out."]}}, "minimum_thermal_conductivity": {"method": "Cahill and Pohl's formula, for comparison, with the speeds of sound from Voigt's averages of VASP's r²SCAN+rVV10 elastic constants. For those a learned potential proposed how the ions follow a strain.", "known_error": "For about 75 oxides and nitrides, the value at 300 K was a median 1.0 times the measured one, and 0.7 to 1.6 for eight in ten. Such cells' Young's moduli average about a fifth under the measured ones, so the speeds are probably a tenth low.", "longitudinal_and_transverse_speeds_km_per_s": [4.92, 2.42], "at_300_k_w_per_m_k": 0.88, "at_high_temperature_w_per_m_k": 0.97}, "thermodynamics": {"method": "Our harmonic sums over the same r²SCAN+rVV10 modes of our DFT code, at constant volume.", "known_error": "They weren't checked against measurements. They leave out anharmonicity, expansion, the glass transition and the configurational entropy.", "heat_capacity_j_per_g_k": {"100 K": 0.167, "150 K": 0.242, "200 K": 0.298, "250 K": 0.339, "300 K": 0.367, "400 K": 0.403, "500 K": 0.422, "600 K": 0.434}, "vibrational_entropy_at_300_k_j_per_k_and_mole_of_atoms": 22.3, "zero_point_energy_mev_per_atom": 60.5}, "vibrations": {"method": "Our sums over the same harmonic r²SCAN+rVV10 modes and Allen–Feldman diffusivities of our DFT code, with the cells pooled. A participation ratio is 1 where all atoms share a mode's energy equally.", "known_error": "They weren't checked against measurements. In four cells of various glasses, VASP's wavenumbers agreed within about 5 cm⁻¹ (root mean square). So small a cell describes the lowest band poorly, and overstates a localised mode's participation ratio.", "columns": ["per cent of the modes", "their mean diffusivity in mm²/s", "per cent of the conductivity at 300 K", "their mean participation ratio at Γ", "per cent of the infrared intensity at Γ, by the Born charges of every cell"], "by_wavenumber_per_cm": {"0 to 50": [1.9, 0.838, 6.5, 0.18, 0.2], "50 to 100": [9.8, 0.463, 17.9, 0.27, 1.2], "100 to 150": [12.6, 0.417, 20.3, 0.31, 2.3], "150 to 200": [10.1, 0.376, 14.3, 0.36, 4.9], "200 to 250": [8.7, 0.25, 7.9, 0.37, 5.9], "250 to 300": [6.7, 0.186, 4.3, 0.31, 9.0], "300 to 350": [6.7, 0.217, 4.7, 0.26, 12.7], "350 to 400": [6.6, 0.247, 5.0, 0.26, 17.4], "400 to 450": [6.8, 0.279, 5.4, 0.27, 16.8], "450 to 500": [7.2, 0.267, 5.0, 0.28, 11.3], "500 to 550": [6.9, 0.236, 3.9, 0.26, 6.6], "550 to 600": [6.2, 0.199, 2.7, 0.23, 5.1], "600 to 650": [5.4, 0.152, 1.6, 0.16, 3.7], "650 to 700": [3.3, 0.081, 0.5, 0.08, 1.9], "700 to 750": [1.0, 0.024, 0.0, 0.03, 0.7], "750 to 800": [0.2, 0.01, 0.0, 0.02, 0.2], "800 to 850": [0.1, 0.004, 0.0, 0.02, 0.1]}}, "dielectric_response": {"method": "Perturbation theory in r²SCAN+rVV10 by our DFT code, on a shifted 2×2×2 mesh, with the ions' part from the harmonic modes at Γ. One soft mode can dominate that part in a cell, so these are medians over every cell.", "known_error": "These weren't themselves checked against measurements. In 356 oxide cells both constants were a median 2% above those of a method in VASP, whose static constant erred by about 25% against measured oxides. That one was 1.6 to 1.8 times too high for five of nine films with much La or Zr, and only 0.4 to 0.6 of the four highest measured constants, those of Nb₂O₅, SrTa₂O₆, LaLuO₃ and a bismuth borate.", "electronic_dielectric_constant": 4.54, "static_dielectric_constant": 15.2, "mean_born_charges_e": {"In": 3.26, "O": -2.15, "Sn": 4.0, "Zn": 2.19}}, "notes_on_the_results": {"remarks": ["3 of the 6 melts showed Bragg peaks at first, and ended amorphous only when cooled again, faster."]}, "run_times": ["r²SCAN+rVV10 relaxation, perturbation theory with a field and Allen–Feldman sums in our DFT code, 6 runs (98 to 101 atoms): 603 to 874 s each on 16 vCPUs (AMD EPYC, Intel Xeon)."]}